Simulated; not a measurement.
{"formula": "Mn2Te3O8", "space_group": "C2/c", "property": "altermagnetism and spin splitting", "method": {"name": "r²SCAN+U (U = 1.7 eV on Mn)", "program": "dft", "known_error": "Its classing of a given order agreed with a second analysis for all 137 antiferromagnets in our tests, so it is as sure as the calculated order and structure."}, "notes": ["The values leave out spin–orbit coupling.", "The remaining notes are on the crystal's structure and ground state.", "In our tests on oxides, the gap in r²SCAN with a U missed measured ones by 0.5 eV on average, and was about as often too wide as too narrow.", "r²SCAN+U can choose the wrong magnetic order, or give one to a crystal that really has none."], "structure": {"cell": {"a": 12.933, "b": 5.411, "c": 11.917, "beta": 97.97}, "sites": [["Mn", "8f", 0.2294, 0.1991, 0.3511], ["Te", "4e", 0, 0.8606, 0.25], ["Te", "8f", 0.1378, 0.1878, 0.0573], ["O", "8f", 0.0762, 0.0756, 0.3528], ["O", "8f", 0.1157, 0.113, 0.6416], ["O", "8f", 0.1967, 0.3598, 0.1874], ["O", "8f", 0.239, 0.4848, 0.9722]], "relaxed_in": "r²SCAN+U (U = 1.7 eV on Mn)", "starting_structure": "a calculated one from the Materials Project"}, "values": {"is_altermagnet": false, "largest_spin_moment_within_a_sphere_μB": 4.17, "best_other_order_less_best_altermagnet_meV_per_magnetic_atom": -2.4}, "ground_state": {"method": "r²SCAN+U", "program": "dft", "energy_above_hull_meV_per_atom": 0, "magnetic_order": "antiferromagnetic"}, "notes_on_the_results": {"notes": ["In the calculated order, spins are opposed in all of the Mn–Mn pairs at 3.56 Å and in all at 3.71 Å. The real crystal's pattern can be another.", "It isn't an altermagnet, since a translation takes one spin's atoms to the other's, which makes the two spins' bands the same at every k-point. Of the orders that were searched, the best altermagnet lies 2.4 meV per Mn higher. That compares the best order of each sort on the structure and k-points of the search's rougher runs, and so leaves out what each gains by relaxing."]}}